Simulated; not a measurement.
{"formula": "BaCaMnS3", "space_group": "Cmcm", "property": "phonon spectrum", "method": {"name": "harmonic phonons by finite displacements in r²SCAN+rVV10", "program": "Our DFT code for the forces and phonopy 4.13 for the interpolation, with our own scripts for the force constants and sums", "known_error": "In our tests of r²SCAN, 11 of 136 crystals with a measured structure had an imaginary mode, and in 7 crystals whose lowest mode was at 20i to 73i cm⁻¹, VASP's lay within 9 cm⁻¹ of it."}, "notes": ["The force constants are from frozen waves at 8 distinct wavevectors, on a superlattice that is at least 8 Å across.", "Its magnetic state has less symmetry than its space group, as has any distortion that comes with it, which can split modes, and where it makes two kinds of one named point, the softer is listed.", "The LO–TO splitting is from Born charges and ε∞ found by perturbation theory in our DFT code with PBEsol+U, on the crystal as relaxed in PBEsol+U, with a U of 3.9 eV on Mn, so the longitudinal modes and the highest frequency are less sure than the rest.", "The optical frequencies at Γ are without the shift of the longitudinal modes.", "The zone's boundary is listed only where a wave doubles the cell.", "The dispersion's lines are in the reciprocal axes of the conventional cell, and run from Γ up to the wave that doubles the primitive cell. A point with * is interpolated, which is least sure for the lowest branches, and can make a real mode imaginary. At ζ = 0 the longitudinal modes have their shift for that direction. On a superlattice under 10 Å across, a low mode with * can be off by half or more, as one was in our test of HfVGe. The moments make some equivalent directions unlike. Each line is only one of those, and its indices don't say which.", "A negative frequency is an imaginary one.", "Wavevectors q are in the reciprocal axes of the conventional cell. After ≡ comes the shortest equivalent one.", "The remaining notes are on the crystal's structure and ground state.", "Without a U, the gap in r²SCAN+rVV10 of a compound with moments on an open d shell can be several times too narrow.", "r²SCAN+rVV10 can choose the wrong magnetic order, or give one to a crystal that really has none."], "caution": "Some of these results are doubtful; see the notes after them.", "values": {"has_imaginary_modes": true, "most_imaginary_frequency_cm-1": -26, "most_imaginary_at": "q = (1, 0, 0) ≡ (0, 1, 0)", "highest_frequency_cm-1": 345, "optical_frequencies_at_gamma_cm-1": [50, 54, 63, 64, 100, 114, 118, 118, 120, 131, 136, 142, 148, 173, 177, 182, 201, 212, 214, 215, 216, 229, 247, 248, 259, 265, 271, 273, 284, 308, 315, 328, 330], "highest_longitudinal_frequency_at_gamma_cm-1": 345, "frequencies_at_zone_boundary_cm-1": {"q = (1, 0, 0) ≡ (0, 1, 0)": [-26, 48, 53, 65, 70, 80, 86, 100, 104, 109, 113, 114, 118, 127, 140, 148, 173, 176, 180, 199, 209, 216, 216, 218, 246, 255, 256, 258, 272, 273, 278, 286, 303, 309, 332, 344], "q = (0, 0, 1/2)": [19, 19, 44, 44, 57, 57, 96, 96, 103, 103, 130, 130, 136, 136, 138, 138, 180, 180, 184, 184, 211, 211, 215, 215, 245, 245, 249, 249, 272, 272, 294, 294, 316, 316, 341, 341], "q = (1, 0, 1/2) ≡ (0, 1, 1/2)": [35, 35, 70, 70, 89, 89, 90, 90, 95, 95, 103, 103, 134, 134, 139, 139, 177, 177, 187, 187, 214, 214, 217, 217, 236, 236, 265, 265, 273, 273, 287, 287, 309, 309, 337, 337], "q = (1/2, 1/2, 0)": [41, 43, 83, 85, 95, 96, 104, 116, 121, 124, 126, 131, 154, 158, 160, 172, 184, 186, 191, 200, 204, 216, 219, 225, 231, 238, 243, 255, 280, 281, 287, 289, 299, 301, 308, 321], "q = (1/2, 1/2, 1/2)": [43, 43, 83, 83, 98, 98, 107, 107, 126, 126, 131, 131, 149, 149, 179, 179, 184, 184, 188, 188, 213, 213, 222, 222, 230, 230, 247, 247, 284, 284, 289, 289, 296, 296, 318, 318]}, "dispersion_cm-1": {"(ζ, 0, 0)": {"ζ = 0": [0, 0, 0, 50, 54, 63, 64, 106, 115, 118, 118, 120, 131, 136, 142, 148, 173, 177, 182, 201, 212, 214, 215, 229, 247, 248, 249, 259, 265, 271, 284, 308, 315, 323, 328, 330], "ζ = 1/2*": [41, 43, 82, 86, 96, 98, 101, 116, 120, 121, 128, 132, 154, 158, 161, 172, 184, 185, 191, 200, 204, 216, 218, 225, 230, 238, 243, 255, 280, 281, 287, 289, 299, 301, 308, 321], "ζ = 1": [-26, 48, 53, 65, 70, 80, 86, 100, 104, 109, 113, 114, 118, 127, 140, 148, 173, 176, 180, 199, 209, 216, 216, 218, 246, 255, 256, 258, 272, 273, 278, 286, 303, 309, 332, 344]}, "(0, ζ, 0)": {"ζ = 0": [0, 0, 0, 50, 54, 63, 64, 100, 115, 118, 118, 120, 136, 141, 147, 155, 173, 177, 182, 201, 213, 214, 215, 216, 229, 247, 256, 259, 271, 273, 284, 292, 308, 315, 328, 345], "ζ = 1/2*": [-13, 39, 49, 51, 55, 67, 72, 93, 113, 116, 117, 123, 124, 139, 143, 148, 175, 175, 181, 200, 210, 215, 216, 217, 237, 250, 258, 258, 272, 273, 285, 286, 305, 312, 330, 345], "ζ = 1": [-26, 48, 53, 65, 70, 80, 86, 100, 104, 109, 113, 114, 118, 127, 140, 148, 173, 176, 180, 199, 209, 216, 216, 218, 246, 255, 256, 258, 272, 273, 278, 286, 303, 309, 332, 344]}, "(0, 0, ζ)": {"ζ = 0": [0, 0, 0, 54, 58, 63, 64, 100, 115, 118, 120, 123, 131, 136, 142, 147, 174, 177, 182, 201, 212, 214, 216, 229, 231, 247, 248, 259, 265, 271, 273, 308, 311, 328, 330, 343], "ζ = 1/6*": [-3, 16, 21, 53, 55, 62, 70, 100, 110, 115, 124, 125, 131, 136, 141, 146, 175, 178, 182, 199, 209, 214, 216, 223, 236, 247, 248, 255, 272, 273, 273, 306, 312, 324, 334, 343], "ζ = 1/4*": [3, 23, 27, 52, 56, 59, 75, 101, 108, 112, 125, 129, 131, 136, 140, 145, 176, 178, 182, 197, 208, 215, 216, 220, 239, 248, 248, 253, 272, 273, 278, 304, 312, 322, 336, 343], "ζ = 1/2": [19, 19, 44, 44, 57, 57, 96, 96, 103, 103, 130, 130, 136, 136, 138, 138, 180, 180, 184, 184, 211, 211, 215, 215, 245, 245, 249, 249, 272, 272, 294, 294, 316, 316, 341, 341]}}, "density_of_states": {"bin_width_cm-1": 20, "percent_of_modes": [0, 2, 5, 4, 8, 6, 10, 5, 6, 8, 8, 7, 6, 4, 8, 6, 4, 0], "percent_imaginary": 0.1}, "mean_frequency_cm-1": null, "zero_point_energy_meV_per_atom": null, "vibrational_entropy_J_per_K_mol_atoms": null, "isochoric_heat_capacity_J_per_K_mol_atoms": null}, "structure": {"cell": {"a": 4.116, "b": 13.625, "c": 10.521}, "sites": [["Ba", "4c", 0, 0.2537, 0.25], ["Ca", "4a", 0, 0, 0], ["Mn", "4c", 0, 0.5309, 0.25], ["S", "4c", 0, 0.9342, 0.25], ["S", "8f", 0, 0.3661, 0.5704]], "relaxed_in": "r²SCAN+rVV10", "starting_structure": "a calculated one from the Open Quantum Materials Database"}, "ground_state": {"method": "r²SCAN+rVV10", "program": "our DFT code", "energy_above_hull_meV_per_atom": 40, "magnetic_order": "antiferromagnetic"}, "notes_on_the_results": {"notes": ["There are imaginary modes at 1 of the 8 wavevectors that were calculated. The lowest calculated mode is 26i cm⁻¹ at the zone-boundary point q = (1, 0, 0) ≡ (0, 1, 0). It has 54% of its kinetic energy on Ba, 25% on S and 11% on Ca, and moves the atoms mostly along c. So the crystal would distort at 0 K, unless zero-point motion prevents it. Heat can make such a structure stable, which harmonic phonons can't show.", "The sums over the modes don't count as values, since they need every mode to be real. With every imaginary mode taken as a real one of the same size, the sums over the zone give a mean frequency of 184 cm⁻¹, a zero-point energy of 34.3 meV per atom, and at 298 K an entropy of 32.3 and a heat capacity of 23.1 J/(K·mol of atoms).", "The forces are those of its calculated antiferromagnetic order at 0 K."]}, "run_times": {"this_property": ["Our DFT code, r²SCAN+rVV10 single point, 97 runs (spin-polarised): from 22 s (24 atoms, 48 k-points) to 61 s (48 atoms, 24 k-points) on 16 vCPUs, summing to 70 min.", "Our DFT code, PBEsol+U single point (24 atoms, 20 k-points, spin-polarised): 19 s on 4 vCPUs (AMD EPYC).", "Our DFT code, PBEsol+U single point (24 atoms, 72 k-points, spin-polarised): 20 s on 16 vCPUs (AMD EPYC).", "Our DFT code, PBEsol+U relaxation (24 atoms, 20 k-points, spin-polarised, 5 steps): 19 s on 16 vCPUs (AMD EPYC).", "Our DFT code, PBEsol+U single point with band energies, 3 runs (24 atoms, 72 k-points, spin-polarised): from 20 s (bands at 9 k-points) to 46 s (bands at 70 k-points) on 16 vCPUs (AMD EPYC), summing to 92 s.", "Our DFT code, PBEsol+U DFPT permittivity and Born charges with their ground state (24 atoms, 36 k-points, further k-points of its own for the field's response, spin-polarised): 86 s on 16 vCPUs (Intel Xeon).", "phonopy, phonon spectrum and thermal properties from given force constants (12 atoms): 4 s on 4 vCPUs (AMD EPYC).", "phonopy, phonon density of states from given force constants (12 atoms): 2 s on 4 vCPUs (AMD EPYC).", "phonopy, phonon dispersion from given force constants (12 atoms): 2 s on 4 vCPUs (AMD EPYC).", "Together these used 20 vCPU-hours."]}}